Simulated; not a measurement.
{"formula": "SrAuGa3", "space_group": "I4mm", "property": "electric field gradients and quadrupole couplings", "method": {"name": "r²SCAN", "program": "dft", "known_error": "These runs use's own PAW data, which differ from the ground state's."}, "notes": ["The gradients are for atoms at rest. Vzz is the tensor's principal value of largest size. A coupling is the size of eQVzz/h, for the isotope's tabulated quadrupole moment Q (Stone, IAEA, INDC(NDS)-0833, 2021). A site's number counts its element's sites in the structure's order.", "Spin–orbit coupling is left out, which can move the gradients at and beside Au. In our tests it moved some heavy elements' by next to nothing, and Bi's in Bi₂Se₃ by over half."], "caution": "Some of these results are doubtful; see the notes after them.", "values": {"sites": {"Sr": {"Vzz_1e21_V_per_m2": 3.92, "asymmetry": 0.0, "isotope": "87Sr", "quadrupole_coupling_size_MHz": 28.9, "highest_NQR_line_MHz": 4.82}, "Au": {"Vzz_1e21_V_per_m2": -9.2, "asymmetry": 0.0, "Vzz_axis": "along c (towards a neighbouring Ga)", "isotope": "197Au", "quadrupole_coupling_size_MHz": 122, "highest_NQR_line_MHz": 60.9}, "Ga1": {"Vzz_1e21_V_per_m2": -1.67, "asymmetry": 0.0, "isotope": "69Ga", "quadrupole_coupling_size_MHz": 6.9, "highest_NQR_line_MHz": 3.45}, "Ga2": {"Vzz_1e21_V_per_m2": -5.15, "asymmetry": 0.21, "isotope": "69Ga", "quadrupole_coupling_size_MHz": 21.3, "highest_NQR_line_MHz": 10.7}}}, "structure": {"cell": {"a": 4.357, "c": 11.109}, "sites": [["Sr", "2a", 0, 0, 0], ["Au", "2a", 0, 0, 0.38], ["Ga", "2a", 0, 0, 0.6118], ["Ga", "4b", 0, 0.5, 0.2472]], "relaxed_in": "r²SCAN", "starting_structure": "a calculated one from the Open Quantum Materials Database"}, "ground_state": {"method": "r²SCAN", "program": "dft", "energy_above_hull_meV_per_atom": 6, "magnetic_order": "none"}, "notes_on_the_results": {"notes": ["By Löwdin's projections in the DFT code, Au's d orbitals hold 9.56 electrons, and dxy + dx²−y² − (dxz + dyz)/2 − dz² is 0.00, with z along the axis of Vzz. These counts move charge from anions to cations, so they compare only between sites with like neighbours, and to about 0.03 electron. A positive imbalance makes Vzz more positive, but uneven p orbitals, which aren't counted, often outweigh it.", "The gradient at Au is less sure than the known error says. Those of linear gold(I) were 11 to 38% too small, and those of square-planar gold(III) up to 1.9 mm/s off, most of all where the measured one is near zero.", "At Sr, Ga1 and Ga2, a coarser mesh of k-points may change the gradient by up to a quarter, or by 0.04 × 10²¹ V/m² where it is small.", "The remaining notes are on the crystal's structure and ground state.", "The crystal lies 6 meV per atom above another structure of this formula, one built by analogy with a form of SrPdGa₃, in space group Cmcm."]}, "run_times": {"this_property": ["r²SCAN single point with electric field gradients (5 atoms, 4,000 k-points): 62 s on 4 vCPUs (Intel Xeon).", "r²SCAN single point with electric field gradients on a coarser k-mesh as a check (5 atoms, 1,728 k-points): 56 s on 4 vCPUs (Intel Xeon).", "r²SCAN single point (5 atoms, 864 k-points): 20 s on 4 vCPUs (AMD EPYC).", "Together these used 9.2 vCPU-minutes."]}}